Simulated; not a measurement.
{"material": "amorphous BeO on InAs", "family": "amorphous insulators on silicon, germanium and other cubic channels", "design": {"channel": "InAs", "host": "Be", "guest": null, "share": 0.1, "nitrogen": 0}, "what": "one periodic stack of amorphous BeO and InAs(001), with two interfaces", "formula": "Be113In48As40O125", "method": "A stack is periodic, with two abrupt interfaces on InAs(001), and has no native oxide, interlayer, hydrogen or fixed charge. Both of the channel's faces end in In. The insulator has just enough extra anions to take the electrons of the faces' cut bonds. The insulator was melted and quenched between the faces by the learned potential PET-MAD, with every mass set to 25 u, under restraints that keep the channel whole, its back bonds free of anions, the anions apart and the film unpolarised. Then r²SCAN relaxed it for up to about eight steps at one k-point, with the channel's inner planes held, and lined up the two sides by the potentials at their atoms. The insulator's edges are medians over 6 cells of the glass alone, which PET-MAD quenched and r²SCAN relaxed. They are from PBE0 with 1/ε∞ of exact exchange, in one snapshot of PET-MAD's zero-point and 300 K vibrations. The channel's edges are HSE06's at r²SCAN's lattice, with the valence edge raised as spin–orbit coupling raises r²SCAN's. The code is our DFT code, but for the channel's lattice and spin–orbit shift and the glass's ε∞, which are VASP's.", "check_against_measurements": {"summary": "This method failed its check, against internal photoemission from one group on 12 channels and photoemission from seven groups on silicon. Between channels, a change in the insulator's conduction edge over the channel's valence edge was 0.68 eV off (root mean square), where 0.5 was allowed and predicting no change gives 0.70. A change of insulator was 0.69 eV off for electrons, against 0.64, and 0.87 for holes, against 0.92. Without silica, both were about twice as far off as predicting no change. Against internal photoemission, the conduction edges of insulators other than silica lay 0.5 eV too low on silicon, on average, and 0.5 eV too high on germanium. Barriers for holes were 0.7 eV too high on average, and Al₂O₃'s and HfO₂'s on silicon 0.9 to 2.3 eV too high. Nine of the alloy channels weren't compared, SiGe among them. The channel's gap, which the barrier for electrons subtracts, is unchecked, as are the density, the permittivity and the bonds.", "properties": {}}, "caveats": ["The potential feels no long-range field, and it sets where the ions near the interface end up, and so the interface's dipole. Melting eight pairs again in r²SCAN moved their mean barriers by up to 0.7 eV, and the standard errors leave that out.", "A stack has a gap if r²SCAN gives it over 0.3 eV at its one k-point. The others are averaged in, and the mean is unsound if they are the majority.", "By our own rule, a cell is partly crystallised if its cations' strongest Bragg peak is over half a perfect crystal's. Glassy ones have 0.15 to 0.4 of it, and some lie between.", "The hybrid's gaps of these glasses can miss those of real films by about 2 eV either way. Silica's is 9.9 eV against a measured 8.9 (Afanas'ev and Stesmans, 2000)."], "this_stack": {"electron_barrier_ev": 4.439, "hole_barrier_ev": 3.66, "r2scan_gap_at_one_k_point_ev": 1.304}, "mean_of_all_stacks": {"electron_barrier_ev": 4.703, "hole_barrier_ev": 3.396, "percent_with_a_gap": 100.0}, "partly_crystallised": false, "strongest_bragg_peak_of_the_cations": 0.12, "mean_atom_of_the_channel_faces": {"bonds_to_insulator_anions": 2.312, "bonds_to_insulator_cations": 0.438, "bonds_along_the_face": 0.0, "share_with_under_four_bonds": 0.0}, "largest_force_left_ev_angstrom": 0.069, "quench_ps": 14.7, "structure_from_learned_potential": {"lattice_angstrom": [[12.219, 0.0, 0.0], [0.0, 12.219, 0.0], [0.0, 0.0, 33.506]], "sites_fractional": [["In", 0.9817, 0.0084, 0.4624], ["In", 0.2776, 0.3016, 0.4607], ["In", 0.0149, 0.5224, 0.4502], ["In", 0.246, 0.7649, 0.452], ["In", 0.4697, 0.9727, 0.465], ["In", 0.7624, 0.277, 0.4479], ["In", 0.5093, 0.5153, 0.4512], ["In", 0.7622, 0.7777, 0.4455], ["As", 0.1347, 0.3818, 0.4104], ["As", 0.3725, 0.1299, 0.4195], ["As", 0.12, 0.8974, 0.4128], ["As", 0.3781, 0.6384, 0.4093], ["As", 0.6252, 0.3867, 0.405], ["As", 0.8762, 0.1283, 0.4103], ["As", 0.6121, 0.8911, 0.4104], ["As", 0.8773, 0.6353, 0.4061], ["In", 0.0053, 0.2526, 0.3662], ["In", 0.2542, 0.0104, 0.3666], ["In", 0.0084, 0.7613, 0.3645], ["In", 0.2581, 0.5061, 0.3646], ["In", 0.4976, 0.2473, 0.3663], ["In", 0.7515, 0.0039, 0.3647], ["In", 0.5041, 0.7553, 0.3635], ["In", 0.7558, 0.5063, 0.3623], ["As", 0.125, 0.125, 0.3191], ["As", 0.375, 0.375, 0.3191], ["As", 0.125, 0.625, 0.3191], ["As", 0.375, 0.875, 0.3191], ["As", 0.625, 0.125, 0.3191], ["As", 0.875, 0.375, 0.3191], ["As", 0.625, 0.625, 0.3191], ["As", 0.875, 0.875, 0.3191], ["In", 0.0, 0.0, 0.2735], ["In", 0.25, 0.25, 0.2735], ["In", 0.0, 0.5, 0.2735], ["In", 0.25, 0.75, 0.2735], ["In", 0.5, 0.0, 0.2735], ["In", 0.75, 0.25, 0.2735], ["In", 0.5, 0.5, 0.2735], ["In", 0.75, 0.75, 0.2735], ["As", 0.125, 0.375, 0.2279], ["As", 0.375, 0.125, 0.2279], ["As", 0.125, 0.875, 0.2279], ["As", 0.375, 0.625, 0.2279], ["As", 0.625, 0.375, 0.2279], ["As", 0.875, 0.125, 0.2279], ["As", 0.625, 0.875, 0.2279], ["As", 0.875, 0.625, 0.2279], ["In", 0.0, 0.25, 0.1823], ["In", 0.25, 0.0, 0.1823], ["In", 0.0, 0.75, 0.1823], ["In", 0.25, 0.5, 0.1823], ["In", 0.5, 0.25, 0.1823], ["In", 0.75, 0.0, 0.1823], ["In", 0.5, 0.75, 0.1823], ["In", 0.75, 0.5, 0.1823], ["As", 0.125, 0.125, 0.1368], ["As", 0.375, 0.375, 0.1368], ["As", 0.125, 0.625, 0.1368], ["As", 0.375, 0.875, 0.1368], ["As", 0.625, 0.125, 0.1368], ["As", 0.875, 0.375, 0.1368], ["As", 0.625, 0.625, 0.1368], ["As", 0.875, 0.875, 0.1368], ["In", 0.0064, 0.9917, 0.0923], ["In", 0.2492, 0.2543, 0.0914], ["In", 0.0064, 0.495, 0.0899], ["In", 0.2453, 0.7513, 0.0911], ["In", 0.5008, 0.003, 0.0932], ["In", 0.7534, 0.2488, 0.0902], ["In", 0.5024, 0.4972, 0.0919], ["In", 0.7495, 0.7516, 0.093], ["As", 0.1451, 0.3827, 0.0392], ["As", 0.3808, 0.1322, 0.0484], ["As", 0.1243, 0.8715, 0.0424], ["As", 0.3793, 0.6285, 0.0483], ["As", 0.6265, 0.3757, 0.0435], ["As", 0.8948, 0.1266, 0.0479], ["As", 0.6378, 0.8917, 0.0503], ["As", 0.8743, 0.6245, 0.0497], ["In", 0.047, 0.2192, 0.0016], ["In", 0.2669, 0.9984, 0.0042], ["In", 0.9837, 0.7472, 0.9996], ["In", 0.2994, 0.4932, 0.9944], ["In", 0.4915, 0.2599, 0.9993], ["In", 0.7817, 0.9979, 0.0031], ["In", 0.4982, 0.7753, 0.0109], ["In", 0.7253, 0.535, 0.0038], ["O", 0.666, 0.1609, 0.6358], ["O", 0.2268, 0.8044, 0.9399], ["Be", 0.9169, 0.6802, 0.8622], ["O", 0.8627, 0.6791, 0.9507], ["Be", 0.9193, 0.2942, 0.7422], ["O", 0.572, 0.9491, 0.7383], ["Be", 0.9757, 0.6673, 0.9244], ["O", 0.3226, 0.4781, 0.7294], ["Be", 0.6892, 0.0376, 0.642], ["Be", 0.0288, 0.8619, 0.8716], ["O", 0.5555, 0.1291, 0.7126], ["Be", 0.4952, 0.7652, 0.5775], ["Be", 0.765, 0.4697, 0.8314], ["Be", 0.3635, 0.9292, 0.5849], ["O", 0.4835, 0.1123, 0.5906], ["O", 0.2465, 0.8953, 0.7004], ["O", 0.724, 0.7712, 0.5063], ["O", 0.6071, 0.6681, 0.8488], ["O", 0.9054, 0.3672, 0.4584], ["O", 0.4847, 0.2843, 0.5369], ["Be", 0.0372, 0.7413, 0.6508], ["Be", 0.5648, 0.0096, 0.6979], ["Be", 0.6662, 0.6768, 0.5281], ["O", 0.064, 0.8197, 0.7702], ["O", 0.9541, 0.6732, 0.5659], ["O", 0.6848, 0.6133, 0.9128], ["O", 0.2164, 0.1882, 0.7647], ["Be", 0.8101, 0.575, 0.9267], ["Be", 0.4337, 0.2294, 0.5753], ["Be", 0.146, 0.1439, 0.8], ["Be", 0.8666, 0.8902, 0.6562], ["O", 0.1996, 0.7747, 0.5171], ["O", 0.2887, 0.3625, 0.6548], ["O", 0.6924, 0.8036, 0.9265], ["O", 0.4686, 0.8229, 0.8473], ["O", 0.5042, 0.155, 0.9495], ["O", 0.85, 0.2979, 0.6232], ["Be", 0.5995, 0.8317, 0.732], ["O", 0.1774, 0.1255, 0.9744], ["Be", 0.9935, 0.7889, 0.8059], ["O", 0.0743, 0.657, 0.956], ["Be", 0.8056, 0.79, 0.9506], ["O", 0.877, 0.4067, 0.8363], ["O", 0.6998, 0.7584, 0.7376], ["Be", 0.512, 0.5523, 0.7721], ["O", 0.2979, 0.9521, 0.8194], ["Be", 0.2668, 0.9001, 0.6538], ["Be", 0.088, 0.1004, 0.6649], ["Be", 0.9241, 0.9569, 0.726], ["O", 0.0701, 0.8767, 0.5716], ["Be", 0.3562, 0.7122, 0.6172], ["O", 0.6691, 0.2129, 0.4967], ["Be", 0.7062, 0.5412, 0.5852], ["Be", 0.6965, 0.7223, 0.8868], ["Be", 0.2534, 0.582, 0.7388], ["Be", 0.5739, 0.3493, 0.5755], ["O", 0.136, 0.6327, 0.4681], ["Be", 0.4375, 0.2219, 0.9173], ["Be", 0.4785, 0.8546, 0.8944], ["Be", 0.1947, 0.6852, 0.9467], ["O", 0.8782, 0.9916, 0.7659], ["Be", 0.4979, 0.903, 0.6285], ["Be", 0.6783, 0.4575, 0.7324], ["Be", 0.0501, 0.9367, 0.6131], ["Be", 0.7882, 0.0817, 0.8708], ["O", 0.7898, 0.7473, 0.8553], ["Be", 0.0926, 0.584, 0.6969], ["Be", 0.362, 0.8867, 0.8498], ["O", 0.3813, 0.8407, 0.4862], ["Be", 0.8347, 0.8687, 0.8588], ["Be", 0.2514, 0.4378, 0.6939], ["Be", 0.24, 0.7676, 0.698], ["Be", 0.5275, 0.5607, 0.5462], ["O", 0.4113, 0.3956, 0.4748], ["Be", 0.396, 0.3928, 0.7478], ["Be", 0.6309, 0.6596, 0.7182], ["O", 0.4937, 0.9073, 0.5777], ["O", 0.777, 0.5763, 0.8046], ["O", 0.3939, 0.2708, 0.7319], ["O", 0.4957, 0.3101, 0.6108], ["O", 0.9674, 0.134, 0.6601], ["Be", 0.4006, 0.3914, 0.522], ["O", 0.7709, 0.508, 0.6219], ["Be", 0.0273, 0.7324, 0.738], ["O", 0.5131, 0.7462, 0.7119], ["Be", 0.8914, 0.3772, 0.9475], ["O", 0.412, 0.3876, 0.9659], ["O", 0.0845, 0.7233, 0.6953], ["O", 0.3148, 0.1863, 0.9109], ["O", 0.368, 0.7328, 0.5669], ["O", 0.5545, 0.9637, 0.9042], ["O", 0.657, 0.4527, 0.8586], ["O", 0.9913, 0.3749, 0.7685], ["O", 0.4252, 0.1804, 0.6571], ["Be", 0.9189, 0.4516, 0.8774], ["Be", 0.9222, 0.1795, 0.8483], ["Be", 0.2514, 0.4706, 0.6268], ["O", 0.4986, 0.3221, 0.8978], ["Be", 0.8841, 0.6317, 0.7867], ["Be", 0.5425, 0.1896, 0.6269], ["Be", 0.5073, 0.7205, 0.8248], ["Be", 0.1819, 0.2817, 0.6567], ["Be", 0.3212, 0.1347, 0.8694], ["O", 0.0828, 0.6532, 0.6232], ["O", 0.7846, 0.9554, 0.8849], ["O", 0.2088, 0.1337, 0.8442], ["O", 0.4663, 0.6695, 0.7848], ["O", 0.0869, 0.0238, 0.8002], ["O", 0.9556, 0.3744, 0.9083], ["Be", 0.5799, 0.3487, 0.8622], ["O", 0.8375, 0.2131, 0.758], ["O", 0.1788, 0.1761, 0.6825], ["O", 0.4848, 0.5372, 0.9073], ["O", 0.1275, 0.5626, 0.7448], ["Be", 0.8716, 0.4265, 0.4959], ["Be", 0.204, 0.6393, 0.6372], ["Be", 0.1987, 0.1744, 0.9316], ["Be", 0.1631, 0.6521, 0.5121], ["O", 0.3585, 0.9687, 0.6294], ["Be", 0.1724, 0.8662, 0.5474], ["O", 0.7603, 0.5901, 0.5467], ["O", 0.9634, 0.8359, 0.6315], ["O", 0.8076, 0.4697, 0.9554], ["O", 0.4796, 0.7668, 0.6301], ["Be", 0.9664, 0.3465, 0.8123], ["Be", 0.011, 0.5882, 0.5937], ["O", 0.0291, 0.2386, 0.8304], ["O", 0.4318, 0.0868, 0.8539], ["O", 0.5854, 0.9647, 0.6548], ["O", 0.8599, 0.0916, 0.8252], ["Be", 0.3258, 0.598, 0.5629], ["Be", 0.634, 0.1718, 0.822], ["O", 0.1288, 0.98, 0.6477], ["O", 0.7614, 0.3943, 0.5137], ["Be", 0.2227, 0.8764, 0.9028], ["O", 0.6021, 0.5652, 0.5001], ["Be", 0.7377, 0.2459, 0.6126], ["Be", 0.7197, 0.6667, 0.8271], ["O", 0.9343, 0.5306, 0.5057], ["O", 0.2644, 0.3406, 0.5259], ["Be", 0.9709, 0.9661, 0.5532], ["Be", 0.0356, 0.1337, 0.5591], ["O", 0.8784, 0.1715, 0.8898], ["Be", 0.5482, 0.0543, 0.8705], ["Be", 0.5556, 0.0736, 0.7559], ["O", 0.3122, 0.2165, 0.5955], ["O", 0.9249, 0.2619, 0.964], ["O", 0.8076, 0.9933, 0.6389], ["O", 0.2817, 0.9256, 0.553], ["O", 0.9813, 0.0472, 0.592], ["Be", 0.8827, 0.4487, 0.6969], ["Be", 0.6018, 0.5533, 0.8819], ["O", 0.6108, 0.4713, 0.5665], ["Be", 0.3471, 0.1798, 0.7599], ["O", 0.4698, 0.7488, 0.9285], ["O", 0.6588, 0.3467, 0.754], ["O", 0.3476, 0.8991, 0.8968], ["Be", 0.0814, 0.444, 0.7461], ["Be", 0.6159, 0.6974, 0.9423], ["Be", 0.0855, 0.9424, 0.7633], ["O", 0.9057, 0.6912, 0.7461], ["Be", 0.7232, 0.5467, 0.6623], ["Be", 0.3258, 0.8156, 0.5289], ["O", 0.6129, 0.66, 0.9861], ["Be", 0.8854, 0.6034, 0.5381], ["O", 0.145, 0.3621, 0.7147], ["Be", 0.066, 0.3628, 0.597], ["O", 0.8658, 0.8667, 0.9794], ["O", 0.9637, 0.6738, 0.819], ["O", 0.8652, 0.8673, 0.7011], ["O", 0.6823, 0.2755, 0.573], ["O", 0.8774, 0.879, 0.5539], ["O", 0.9921, 0.5052, 0.691], ["Be", 0.6881, 0.4928, 0.5249], ["Be", 0.3558, 0.833, 0.9422], ["Be", 0.94, 0.2584, 0.6548], ["O", 0.139, 0.9202, 0.8729], ["Be", 0.4602, 0.1998, 0.7011], ["O", 0.4718, 0.4342, 0.7816], ["Be", 0.8654, 0.4227, 0.6113], ["O", 0.2097, 0.5709, 0.5409], ["Be", 0.3886, 0.0409, 0.8125], ["O", 0.8669, 0.8901, 0.4747], ["O", 0.2984, 0.6058, 0.9464], ["O", 0.6819, 0.0148, 0.9553], ["O", 0.5168, 0.0649, 0.5156], ["Be", 0.9618, 0.243, 0.9164], ["Be", 0.2159, 0.2794, 0.5691], ["Be", 0.4634, 0.4206, 0.9233], ["Be", 0.5689, 0.0493, 0.9423], ["Be", 0.9569, 0.7973, 0.577], ["O", 0.9028, 0.5741, 0.8903], ["Be", 0.4202, 0.7127, 0.7428], ["Be", 0.5111, 0.0244, 0.5587], ["Be", 0.3786, 0.1024, 0.6225], ["O", 0.6043, 0.5542, 0.7419], ["Be", 0.8111, 0.0978, 0.7798], ["O", 0.1951, 0.5373, 0.6694], ["Be", 0.7141, 0.2873, 0.5298], ["O", 0.5729, 0.6805, 0.5604], ["O", 0.263, 0.7628, 0.6466], ["O", 0.6427, 0.6413, 0.6698], ["Be", 0.4142, 0.6287, 0.9256], ["O", 0.986, 0.7606, 0.8918], ["O", 0.0953, 0.2077, 0.9084], ["Be", 0.1362, 0.9442, 0.6928], ["O", 0.5792, 0.2822, 0.8234], ["O", 0.4104, 0.5094, 0.5446], ["Be", 0.1823, 0.2372, 0.7235], ["O", 0.7645, 0.4809, 0.6995], ["Be", 0.1813, 0.9916, 0.8352], ["Be", 0.2183, 0.4494, 0.5467], ["Be", 0.6889, 0.9349, 0.9162], ["Be", 0.8198, 0.851, 0.5156], ["Be", 0.9417, 0.0003, 0.8072], ["O", 0.9757, 0.4619, 0.5935], ["O", 0.0139, 0.0548, 0.5212], ["O", 0.0658, 0.3229, 0.6433], ["Be", 0.0411, 0.3863, 0.6834], ["O", 0.6565, 0.1103, 0.8607], ["O", 0.0505, 0.9834, 0.7213], ["Be", 0.9064, 0.0683, 0.6285], ["O", 0.3014, 0.6959, 0.7295], ["O", 0.4303, 0.0953, 0.7754], ["O", 0.6685, 0.1272, 0.7798], ["O", 0.9472, 0.888, 0.8344], ["Be", 0.5422, 0.7155, 0.666], ["Be", 0.8206, 0.7728, 0.7281], ["Be", 0.5536, 0.1899, 0.513], ["O", 0.0898, 0.2428, 0.5689], ["O", 0.3905, 0.8916, 0.9819], ["Be", 0.5666, 0.3529, 0.7862], ["Be", 0.1135, 0.205, 0.8643], ["Be", 0.7138, 0.2343, 0.7565], ["Be", 0.3783, 0.288, 0.6332], ["O", 0.9252, 0.3241, 0.6974], ["O", 0.192, 0.4079, 0.5897], ["O", 0.3085, 0.5855, 0.6122]]}, "structure_after_r2scan": {"lattice_angstrom": [[12.219, 0.0, 0.0], [0.0, 12.219, 0.0], [0.0, 0.0, 33.506]], "sites_fractional": [["In", 0.973, 0.9967, 0.4621], ["In", 0.2684, 0.2918, 0.4592], ["In", 0.0069, 0.515, 0.4492], ["In", 0.2388, 0.7569, 0.4514], ["In", 0.4632, 0.9604, 0.465], ["In", 0.7534, 0.2695, 0.4468], ["In", 0.5009, 0.504, 0.4512], ["In", 0.7536, 0.7688, 0.4445], ["As", 0.1296, 0.3774, 0.4092], ["As", 0.3683, 0.122, 0.4199], ["As", 0.1156, 0.8928, 0.4127], ["As", 0.3742, 0.6325, 0.4096], ["As", 0.6192, 0.3819, 0.4041], ["As", 0.8716, 0.122, 0.4103], ["As", 0.6067, 0.8866, 0.4101], ["As", 0.8724, 0.6306, 0.4056], ["In", 1.0, 0.2483, 0.3664], ["In", 0.2509, 0.006, 0.3667], ["In", 0.0046, 0.7572, 0.3648], ["In", 0.2545, 0.5024, 0.3646], ["In", 0.4925, 0.2416, 0.3667], ["In", 0.7475, 0.9996, 0.3648], ["In", 0.4999, 0.7502, 0.3637], ["In", 0.7516, 0.5016, 0.3623], ["As", 0.125, 0.125, 0.3191], ["As", 0.375, 0.375, 0.3191], ["As", 0.125, 0.625, 0.3191], ["As", 0.375, 0.875, 0.3191], ["As", 0.625, 0.125, 0.3191], ["As", 0.875, 0.375, 0.3191], ["As", 0.625, 0.625, 0.3191], ["As", 0.875, 0.875, 0.3191], ["In", 0.0, 0.0, 0.2735], ["In", 0.25, 0.25, 0.2735], ["In", 0.0, 0.5, 0.2735], ["In", 0.25, 0.75, 0.2735], ["In", 0.5, 0.0, 0.2735], ["In", 0.75, 0.25, 0.2735], ["In", 0.5, 0.5, 0.2735], ["In", 0.75, 0.75, 0.2735], ["As", 0.125, 0.375, 0.2279], ["As", 0.375, 0.125, 0.2279], ["As", 0.125, 0.875, 0.2279], ["As", 0.375, 0.625, 0.2279], ["As", 0.625, 0.375, 0.2279], ["As", 0.875, 0.125, 0.2279], ["As", 0.625, 0.875, 0.2279], ["As", 0.875, 0.625, 0.2279], ["In", 0.0, 0.25, 0.1823], ["In", 0.25, 0.0, 0.1823], ["In", 0.0, 0.75, 0.1823], ["In", 0.25, 0.5, 0.1823], ["In", 0.5, 0.25, 0.1823], ["In", 0.75, 0.0, 0.1823], ["In", 0.5, 0.75, 0.1823], ["In", 0.75, 0.5, 0.1823], ["As", 0.125, 0.125, 0.1368], ["As", 0.375, 0.375, 0.1368], ["As", 0.125, 0.625, 0.1368], ["As", 0.375, 0.875, 0.1368], ["As", 0.625, 0.125, 0.1368], ["As", 0.875, 0.375, 0.1368], ["As", 0.625, 0.625, 0.1368], ["As", 0.875, 0.875, 0.1368], ["In", 0.0064, 0.9904, 0.0923], ["In", 0.2487, 0.2541, 0.091], ["In", 0.0075, 0.4935, 0.0901], ["In", 0.2484, 0.7481, 0.0903], ["In", 0.5039, 0.999, 0.0923], ["In", 0.7544, 0.2457, 0.0903], ["In", 0.5021, 0.4971, 0.0908], ["In", 0.7486, 0.751, 0.0923], ["As", 0.1374, 0.3759, 0.0384], ["As", 0.3786, 0.1275, 0.0488], ["As", 0.1214, 0.8669, 0.0426], ["As", 0.3769, 0.6231, 0.0454], ["As", 0.6228, 0.3656, 0.0435], ["As", 0.8872, 0.1169, 0.0471], ["As", 0.6295, 0.8797, 0.0466], ["As", 0.8738, 0.6204, 0.05], ["In", 0.0396, 0.2086, 0.0019], ["In", 0.2618, 0.9955, 0.0052], ["In", 0.982, 0.7421, 0.9996], ["In", 0.2902, 0.4825, 0.994], ["In", 0.4864, 0.2506, 0.9981], ["In", 0.7757, 0.9853, 0.0014], ["In", 0.4917, 0.7646, 0.0031], ["In", 0.7305, 0.5187, 0.0055], ["O", 0.655, 0.1425, 0.6337], ["O", 0.2104, 0.794, 0.9401], ["Be", 0.9072, 0.6603, 0.8614], ["O", 0.853, 0.6638, 0.9495], ["Be", 0.9089, 0.2778, 0.7417], ["O", 0.5624, 0.9319, 0.7386], ["Be", 0.9673, 0.6548, 0.9249], ["O", 0.3125, 0.4608, 0.7285], ["Be", 0.6799, 0.0199, 0.6414], ["Be", 0.015, 0.8455, 0.8707], ["O", 0.545, 0.111, 0.7116], ["Be", 0.4898, 0.7453, 0.5766], ["Be", 0.7515, 0.4525, 0.8303], ["Be", 0.3592, 0.9053, 0.5859], ["O", 0.4671, 0.0912, 0.5907], ["O", 0.2318, 0.8735, 0.6991], ["O", 0.7181, 0.7552, 0.5053], ["O", 0.5957, 0.6537, 0.8487], ["O", 0.8972, 0.3609, 0.4554], ["O", 0.4723, 0.2673, 0.5362], ["Be", 0.0288, 0.7251, 0.6498], ["Be", 0.5582, 0.9912, 0.6981], ["Be", 0.6617, 0.6597, 0.5271], ["O", 0.0542, 0.801, 0.7696], ["O", 0.9457, 0.6595, 0.5658], ["O", 0.682, 0.5931, 0.911], ["O", 0.2049, 0.1727, 0.764], ["Be", 0.807, 0.5558, 0.9258], ["Be", 0.4182, 0.211, 0.574], ["Be", 0.1358, 0.1255, 0.7992], ["Be", 0.8568, 0.8714, 0.6554], ["O", 0.1919, 0.7646, 0.5169], ["O", 0.2761, 0.3447, 0.6534], ["O", 0.686, 0.7849, 0.9262], ["O", 0.4496, 0.8026, 0.849], ["O", 0.4963, 0.1432, 0.9482], ["O", 0.8351, 0.2862, 0.6228], ["Be", 0.5869, 0.8136, 0.7332], ["O", 0.172, 0.1202, 0.9749], ["Be", 0.9832, 0.7703, 0.8052], ["O", 0.0639, 0.6442, 0.956], ["Be", 0.8044, 0.7784, 0.9485], ["O", 0.8625, 0.3871, 0.8351], ["O", 0.6877, 0.7408, 0.7387], ["Be", 0.4987, 0.5346, 0.7729], ["O", 0.2848, 0.9341, 0.8181], ["Be", 0.2789, 0.8619, 0.657], ["Be", 0.0689, 0.0885, 0.6644], ["Be", 0.9138, 0.939, 0.7251], ["O", 0.0613, 0.8663, 0.5713], ["Be", 0.3505, 0.689, 0.6162], ["O", 0.656, 0.202, 0.4941], ["Be", 0.6942, 0.5272, 0.5847], ["Be", 0.6856, 0.7046, 0.8853], ["Be", 0.2417, 0.5625, 0.7391], ["Be", 0.5624, 0.3303, 0.574], ["O", 0.1282, 0.6259, 0.4667], ["Be", 0.4272, 0.2104, 0.917], ["Be", 0.4602, 0.8398, 0.8959], ["Be", 0.1838, 0.6729, 0.9465], ["O", 0.8664, 0.9752, 0.7645], ["Be", 0.4962, 0.8789, 0.6283], ["Be", 0.667, 0.4415, 0.733], ["Be", 0.0386, 0.926, 0.6125], ["Be", 0.7762, 0.0622, 0.8705], ["O", 0.7789, 0.7288, 0.8536], ["Be", 0.0823, 0.5643, 0.6962], ["Be", 0.346, 0.8714, 0.8501], ["O", 0.375, 0.8282, 0.4864], ["Be", 0.8222, 0.8498, 0.8571], ["Be", 0.2416, 0.4204, 0.6927], ["Be", 0.2153, 0.7459, 0.7014], ["Be", 0.522, 0.5429, 0.5445], ["O", 0.4046, 0.3814, 0.4735], ["Be", 0.3854, 0.3756, 0.7473], ["Be", 0.6197, 0.6417, 0.7193], ["O", 0.4898, 0.8873, 0.5778], ["O", 0.7652, 0.5592, 0.8035], ["O", 0.3838, 0.2539, 0.7311], ["O", 0.4861, 0.2903, 0.6102], ["O", 0.9483, 0.1218, 0.66], ["Be", 0.3903, 0.3772, 0.5206], ["O", 0.7579, 0.4959, 0.6221], ["Be", 0.0149, 0.7157, 0.7374], ["O", 0.4993, 0.7294, 0.7125], ["Be", 0.8847, 0.3587, 0.9463], ["O", 0.4044, 0.3775, 0.9655], ["O", 0.077, 0.7056, 0.6951], ["O", 0.3054, 0.1725, 0.9096], ["O", 0.3623, 0.7161, 0.5662], ["O", 0.5418, 0.9459, 0.9042], ["O", 0.6425, 0.4382, 0.8568], ["O", 0.9831, 0.3555, 0.7686], ["O", 0.4116, 0.1605, 0.6567], ["Be", 0.9071, 0.4314, 0.876], ["Be", 0.9113, 0.1588, 0.8486], ["Be", 0.2409, 0.4522, 0.6249], ["O", 0.4855, 0.3119, 0.8971], ["Be", 0.8733, 0.6135, 0.7861], ["Be", 0.5323, 0.1736, 0.6255], ["Be", 0.4916, 0.7028, 0.8261], ["Be", 0.168, 0.2655, 0.6557], ["Be", 0.311, 0.1166, 0.8689], ["O", 0.0767, 0.6382, 0.6224], ["O", 0.7712, 0.9353, 0.8833], ["O", 0.1981, 0.1162, 0.8435], ["O", 0.4526, 0.6516, 0.7855], ["O", 0.0754, 0.0063, 0.7991], ["O", 0.9447, 0.3532, 0.9063], ["Be", 0.566, 0.3346, 0.8616], ["O", 0.8265, 0.1977, 0.7579], ["O", 0.1624, 0.1612, 0.6821], ["O", 0.4747, 0.5285, 0.9072], ["O", 0.1161, 0.5421, 0.7443], ["Be", 0.8664, 0.4135, 0.4946], ["Be", 0.1974, 0.6202, 0.6368], ["Be", 0.1903, 0.1619, 0.9314], ["Be", 0.1555, 0.6423, 0.5109], ["O", 0.3575, 0.9392, 0.6317], ["Be", 0.1653, 0.8547, 0.5481], ["O", 0.7537, 0.5722, 0.5464], ["O", 0.9535, 0.8177, 0.6307], ["O", 0.805, 0.4534, 0.9553], ["O", 0.4738, 0.7447, 0.6297], ["Be", 0.9534, 0.326, 0.8119], ["Be", 0.0014, 0.5743, 0.5936], ["O", 0.0167, 0.2197, 0.8306], ["O", 0.4207, 0.0675, 0.8525], ["O", 0.578, 0.9457, 0.655], ["O", 0.8483, 0.0733, 0.8245], ["Be", 0.319, 0.5814, 0.5611], ["Be", 0.6211, 0.1539, 0.822], ["O", 0.1078, 0.974, 0.647], ["O", 0.7574, 0.377, 0.5127], ["Be", 0.2064, 0.866, 0.903], ["O", 0.598, 0.549, 0.4994], ["Be", 0.7261, 0.2296, 0.6108], ["Be", 0.7072, 0.6502, 0.8256], ["O", 0.9286, 0.5172, 0.5052], ["O", 0.2515, 0.3316, 0.5237], ["Be", 0.9602, 0.9537, 0.5526], ["Be", 0.0224, 0.1219, 0.5587], ["O", 0.8688, 0.1482, 0.8901], ["Be", 0.5359, 0.0355, 0.8702], ["Be", 0.5437, 0.0574, 0.7554], ["O", 0.2989, 0.2129, 0.592], ["O", 0.9174, 0.2445, 0.9633], ["O", 0.7971, 0.9742, 0.6383], ["O", 0.2767, 0.9104, 0.5544], ["O", 0.9661, 0.0357, 0.5911], ["Be", 0.8719, 0.4352, 0.6968], ["Be", 0.5902, 0.5384, 0.8815], ["O", 0.603, 0.4521, 0.5651], ["Be", 0.3355, 0.1643, 0.7593], ["O", 0.4415, 0.7422, 0.9306], ["O", 0.6474, 0.331, 0.7546], ["O", 0.3296, 0.892, 0.8964], ["Be", 0.0753, 0.4225, 0.7473], ["Be", 0.6424, 0.671, 0.9448], ["Be", 0.0756, 0.9241, 0.7623], ["O", 0.8942, 0.6741, 0.7456], ["Be", 0.7117, 0.5309, 0.663], ["Be", 0.3182, 0.8022, 0.5287], ["O", 0.6165, 0.6424, 0.9868], ["Be", 0.8787, 0.5868, 0.5383], ["O", 0.1337, 0.3462, 0.7139], ["Be", 0.0521, 0.3494, 0.5959], ["O", 0.8646, 0.8572, 0.9761], ["O", 0.9542, 0.6549, 0.8181], ["O", 0.8546, 0.8481, 0.7004], ["O", 0.6712, 0.2558, 0.5708], ["O", 0.8687, 0.8646, 0.5532], ["O", 0.9794, 0.492, 0.6878], ["Be", 0.6832, 0.4753, 0.5244], ["Be", 0.3377, 0.8251, 0.9427], ["Be", 0.924, 0.2455, 0.6544], ["O", 0.1238, 0.905, 0.8719], ["Be", 0.4491, 0.1817, 0.7005], ["O", 0.4587, 0.4161, 0.7819], ["Be", 0.852, 0.4108, 0.611], ["O", 0.2033, 0.5591, 0.5387], ["Be", 0.3762, 0.0223, 0.8113], ["O", 0.8578, 0.8794, 0.4741], ["O", 0.2848, 0.592, 0.9453], ["O", 0.6734, 0.9996, 0.9536], ["O", 0.5106, 0.0493, 0.5161], ["Be", 0.9525, 0.2224, 0.9161], ["Be", 0.2028, 0.2692, 0.5671], ["Be", 0.4527, 0.4112, 0.923], ["Be", 0.5589, 0.0354, 0.9419], ["Be", 0.9477, 0.7834, 0.5767], ["O", 0.8945, 0.554, 0.8888], ["Be", 0.4061, 0.6954, 0.7436], ["Be", 0.5023, 0.0056, 0.5585], ["Be", 0.3832, 0.0671, 0.6271], ["O", 0.5906, 0.5366, 0.7424], ["Be", 0.8006, 0.0811, 0.7791], ["O", 0.1861, 0.5206, 0.6689], ["Be", 0.705, 0.2711, 0.5279], ["O", 0.5687, 0.6615, 0.56], ["O", 0.2602, 0.7384, 0.6463], ["O", 0.6314, 0.6243, 0.6712], ["Be", 0.4009, 0.6192, 0.9257], ["O", 0.9737, 0.7435, 0.8908], ["O", 0.0855, 0.189, 0.9079], ["Be", 0.1267, 0.9332, 0.69], ["O", 0.5664, 0.2646, 0.8235], ["O", 0.4042, 0.4954, 0.5423], ["Be", 0.169, 0.2209, 0.7228], ["O", 0.7535, 0.4663, 0.7004], ["Be", 0.1686, 0.9738, 0.8344], ["Be", 0.2033, 0.4378, 0.5449], ["Be", 0.6769, 0.9171, 0.9156], ["Be", 0.8123, 0.8369, 0.5149], ["Be", 0.9297, 0.9822, 0.8059], ["O", 0.9621, 0.4493, 0.5928], ["O", 0.0031, 0.0428, 0.5209], ["O", 0.0529, 0.3087, 0.6423], ["Be", 0.029, 0.3724, 0.6825], ["O", 0.6446, 0.0915, 0.8603], ["O", 0.0404, 0.9642, 0.7205], ["Be", 0.8922, 0.0536, 0.628], ["O", 0.2862, 0.6784, 0.7312], ["O", 0.4175, 0.0779, 0.7741], ["O", 0.6564, 0.1114, 0.7794], ["O", 0.9349, 0.8692, 0.8328], ["Be", 0.5308, 0.6962, 0.6671], ["Be", 0.8082, 0.7554, 0.7279], ["Be", 0.5432, 0.1749, 0.5123], ["O", 0.0757, 0.2319, 0.5675], ["O", 0.378, 0.8889, 0.9805], ["Be", 0.5546, 0.336, 0.7866], ["Be", 0.1032, 0.1867, 0.8639], ["Be", 0.7028, 0.2191, 0.7573], ["Be", 0.3626, 0.2676, 0.6307], ["O", 0.9138, 0.3108, 0.6973], ["O", 0.1765, 0.3977, 0.588], ["O", 0.3011, 0.5649, 0.6106]]}, "definitions": "The barrier for holes is the channel's valence edge less the insulator's, and that for electrons is the insulator's conduction edge less the channel's. By our own rule, the glass's valence edge passes over one filled level for every 20 anions, which in oxides usually puts it 0.2 to 0.7 eV under the highest, and with nitrogen can put it further. Its conduction edge passes over up to as many empty levels that are spread over fewer than ten atoms.", "run_times": ["r²SCAN and HSE06 on the channel's crystal in our DFT code (8 atoms): 52 s on 16 vCPUs (AMD EPYC).", "melt, quench and vibrations of the glass with PET-MAD, 6 runs (152 atoms): 3,662 to 5,825 s each on 4 vCPUs (AMD EPYC).", "r²SCAN relaxation of the glass in our DFT code, 6 runs (152 atoms): 61 to 230 s each on 16 vCPUs (AMD EPYC, Intel Xeon).", "levels of the glass in our DFT code, once with HSE06 and twice with dielectric-dependent PBE0, 6 runs (152 atoms): 126 to 235 s each on 16 vCPUs (AMD EPYC, Intel Xeon).", "melt and quench of the insulator on the channel with PET-MAD, 10 runs (326 atoms): 836 to 2,962 s each on 16 vCPUs (AMD EPYC, Intel Xeon).", "r²SCAN relaxation of the stack in our DFT code, 10 runs (326 atoms): 229 to 848 s each on 16 vCPUs (AMD EPYC, Intel Xeon)."]}